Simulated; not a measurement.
{"series": "Responses to fields and strains: Al0.67Sc0.33N with n Zn on cation sites and n Ti on cation sites, in a cell of 48 formula units, stress-free", "what_changes": "the number n", "about": "These values are gathered from the members' own records, and the series may have further members that aren't given here. A pair of members is compared in the methods that have both. The methods disagree on it if two put it in opposite orders, each by more than any stated margin, and it's otherwise too close to tell if one is within that margin. Signs are counted likewise. A percentage is null where the mean size is within the margin. Agreement between methods doesn't show that they're right.", "quantities": [{"quantity": "the wurtzite phase's static permittivity along c", "methods_and_checks": ["DFT, for one domain at 0 K, from structures that the learned potential PET-MAD proposed. Each functional has its own relaxations. Against measurements, the static permittivity of stress-free cells in r²SCAN+rVV10 had errors of −35 to +15% (9 values) in AlN and its alloys."], "members": [{"member": "n = 0 (Al32Sc16N48)", "r²SCAN+rVV10": 12.93, "r²SCAN": 12.89, "PBEsol": 13.91, "LDA": 13.76, "HSE06": 12.78}, {"member": "n = 1 (Al30Sc16TiZnN48)", "r²SCAN+rVV10": 13.69, "r²SCAN": 13.61, "PBEsol": 14.8, "LDA": 14.7, "HSE06": 13.48}, {"member": "n = 2 (Al28Sc16Ti2Zn2N48)", "r²SCAN+rVV10": 14.11, "r²SCAN": 14.02, "PBEsol": 15.33, "LDA": 15.28, "HSE06": 13.86}, {"member": "n = 4 (Al24Sc16Ti4Zn4N48)", "r²SCAN+rVV10": 15.93, "r²SCAN": 15.71, "PBEsol": 18.16, "LDA": 19.83, "HSE06": 15.53}], "agreement": {"margin": 0.05, "all methods": {"on_each_member's_sign": {"agree": 4, "disagree": 0}, "on_each_pair's_order": {"agree": 6, "disagree": 0}}, "r²SCAN against r²SCAN+rVV10": {"on_each_member's_sign": {"agree": 4, "disagree": 0}, "on_each_pair's_order": {"agree": 6, "disagree": 0}, "mean_difference": -0.107, "mean_absolute_difference_as_percent_of_the_mean_size": 0.8, "mean_absolute_difference_in_changes_between_members_as_percent_of_their_mean_size": 5.8}, "PBEsol against r²SCAN+rVV10": {"on_each_member's_sign": {"agree": 4, "disagree": 0}, "on_each_pair's_order": {"agree": 6, "disagree": 0}, "mean_difference": 1.39, "mean_absolute_difference_as_percent_of_the_mean_size": 9.8, "mean_absolute_difference_in_changes_between_members_as_percent_of_their_mean_size": 41.0}, "LDA against r²SCAN+rVV10": {"on_each_member's_sign": {"agree": 4, "disagree": 0}, "on_each_pair's_order": {"agree": 6, "disagree": 0}, "mean_difference": 1.73, "mean_absolute_difference_as_percent_of_the_mean_size": 12.2, "mean_absolute_difference_in_changes_between_members_as_percent_of_their_mean_size": 99.5}, "HSE06 against r²SCAN+rVV10": {"on_each_member's_sign": {"agree": 4, "disagree": 0}, "on_each_pair's_order": {"agree": 6, "disagree": 0}, "mean_difference": -0.252, "mean_absolute_difference_as_percent_of_the_mean_size": 1.8, "mean_absolute_difference_in_changes_between_members_as_percent_of_their_mean_size": 8.4}}}, {"quantity": "the wurtzite phase's e33, in C/m²", "methods_and_checks": ["DFT, for one domain at 0 K, from structures that the learned potential PET-MAD proposed. Each functional has its own relaxations. Against measurements, the constants e of stress-free cells in r²SCAN+rVV10 had errors of −13 to +24% (14 values) in AlN and its alloys."], "members": [{"member": "n = 0 (Al32Sc16N48)", "r²SCAN+rVV10": 2.52, "r²SCAN": 2.41, "PBEsol": 2.69, "LDA": 2.85, "HSE06": 2.53}, {"member": "n = 1 (Al30Sc16TiZnN48)", "r²SCAN+rVV10": 2.66, "r²SCAN": 2.53, "PBEsol": 2.85, "LDA": 3.04, "HSE06": 2.65}, {"member": "n = 2 (Al28Sc16Ti2Zn2N48)", "r²SCAN+rVV10": 2.69, "r²SCAN": 2.56, "PBEsol": 2.92, "LDA": 3.13, "HSE06": 2.68}, {"member": "n = 4 (Al24Sc16Ti4Zn4N48)", "r²SCAN+rVV10": 3.06, "r²SCAN": 2.87, "PBEsol": 3.55, "LDA": 4.17, "HSE06": 2.99}], "agreement": {"margin": 0.015, "all methods": {"on_each_member's_sign": {"agree": 4, "disagree": 0}, "on_each_pair's_order": {"agree": 6, "disagree": 0}}, "r²SCAN against r²SCAN+rVV10": {"on_each_member's_sign": {"agree": 4, "disagree": 0}, "on_each_pair's_order": {"agree": 6, "disagree": 0}, "mean_difference": -0.14, "mean_absolute_difference_as_percent_of_the_mean_size": 5.1, "mean_absolute_difference_in_changes_between_members_as_percent_of_their_mean_size": 14.5}, "PBEsol against r²SCAN+rVV10": {"on_each_member's_sign": {"agree": 4, "disagree": 0}, "on_each_pair's_order": {"agree": 6, "disagree": 0}, "mean_difference": 0.27, "mean_absolute_difference_as_percent_of_the_mean_size": 9.9, "mean_absolute_difference_in_changes_between_members_as_percent_of_their_mean_size": 60.6}, "LDA against r²SCAN+rVV10": {"on_each_member's_sign": {"agree": 4, "disagree": 0}, "on_each_pair's_order": {"agree": 6, "disagree": 0}, "mean_difference": 0.565, "mean_absolute_difference_as_percent_of_the_mean_size": 20.7, "mean_absolute_difference_in_changes_between_members_as_percent_of_their_mean_size": 145.5}, "HSE06 against r²SCAN+rVV10": {"on_each_member's_sign": {"agree": 4, "disagree": 0}, "on_each_pair's_order": {"agree": 6, "disagree": 0}, "mean_difference": -0.02, "mean_absolute_difference_as_percent_of_the_mean_size": 0.9, "mean_absolute_difference_in_changes_between_members_as_percent_of_their_mean_size": 14.5}}}, {"quantity": "the wurtzite phase's d33 with its plane clamped, in pm/V", "methods_and_checks": ["DFT, for one domain at 0 K, from structures that the learned potential PET-MAD proposed. Each functional has its own relaxations. Against measurements, the constants d of stress-free cells in r²SCAN+rVV10 had errors of −22 to +28% (9 values) in AlN and its alloys."], "members": [{"member": "n = 0 (Al32Sc16N48)", "r²SCAN+rVV10": 12.06, "r²SCAN": 11.32, "PBEsol": 14.52, "LDA": 15.29, "HSE06": 12.17}, {"member": "n = 1 (Al30Sc16TiZnN48)", "r²SCAN+rVV10": 13.29, "r²SCAN": 12.4, "PBEsol": 16.2, "LDA": 17.15, "HSE06": 13.36}, {"member": "n = 2 (Al28Sc16Ti2Zn2N48)", "r²SCAN+rVV10": 13.93, "r²SCAN": 12.9, "PBEsol": 17.35, "LDA": 18.72, "HSE06": 13.84}, {"member": "n = 4 (Al24Sc16Ti4Zn4N48)", "note": "Its own record lists a doubt. The wurtzite phase's softest strain has a modulus of 67 GPa in r²SCAN+rVV10, 69 GPa in r²SCAN, 40 GPa in PBEsol, 23 GPa in LDA and 70 GPa in HSE06, so the constants d that involve it are uncertain.", "r²SCAN+rVV10": 18.28, "r²SCAN": 16.49, "PBEsol": 26.47, "LDA": 34.0, "HSE06": 17.74}], "agreement": {"margin": 0.05, "all methods": {"on_each_member's_sign": {"agree": 4, "disagree": 0}, "on_each_pair's_order": {"agree": 6, "disagree": 0}}, "r²SCAN against r²SCAN+rVV10": {"on_each_member's_sign": {"agree": 4, "disagree": 0}, "on_each_pair's_order": {"agree": 6, "disagree": 0}, "mean_difference": -1.11, "mean_absolute_difference_as_percent_of_the_mean_size": 7.7, "mean_absolute_difference_in_changes_between_members_as_percent_of_their_mean_size": 17.0}, "PBEsol against r²SCAN+rVV10": {"on_each_member's_sign": {"agree": 4, "disagree": 0}, "on_each_pair's_order": {"agree": 6, "disagree": 0}, "mean_difference": 4.24, "mean_absolute_difference_as_percent_of_the_mean_size": 29.5, "mean_absolute_difference_in_changes_between_members_as_percent_of_their_mean_size": 91.7}, "LDA against r²SCAN+rVV10": {"on_each_member's_sign": {"agree": 4, "disagree": 0}, "on_each_pair's_order": {"agree": 6, "disagree": 0}, "mean_difference": 6.9, "mean_absolute_difference_as_percent_of_the_mean_size": 47.9, "mean_absolute_difference_in_changes_between_members_as_percent_of_their_mean_size": 199.0}, "HSE06 against r²SCAN+rVV10": {"on_each_member's_sign": {"agree": 4, "disagree": 0}, "on_each_pair's_order": {"agree": 6, "disagree": 0}, "mean_difference": -0.113, "mean_absolute_difference_as_percent_of_the_mean_size": 1.4, "mean_absolute_difference_in_changes_between_members_as_percent_of_their_mean_size": 10.9}}}, {"quantity": "the wurtzite phase's thickness coupling kt², in %", "methods_and_checks": ["DFT, for one domain at 0 K, from structures that the learned potential PET-MAD proposed. Each functional has its own relaxations. Against measurements, the coupling of stress-free cells in r²SCAN+rVV10 had errors of −4 to +94% (7 values) in AlN and its alloys."], "members": [{"member": "n = 0 (Al32Sc16N48)", "r²SCAN+rVV10": 21.0, "r²SCAN": 19.3, "PBEsol": 24.0, "LDA": 26.4, "HSE06": 21.4}, {"member": "n = 1 (Al30Sc16TiZnN48)", "r²SCAN+rVV10": 22.6, "r²SCAN": 20.7, "PBEsol": 26.0, "LDA": 28.6, "HSE06": 22.9}, {"member": "n = 2 (Al28Sc16Ti2Zn2N48)", "r²SCAN+rVV10": 23.1, "r²SCAN": 21.0, "PBEsol": 27.1, "LDA": 30.2, "HSE06": 23.2}, {"member": "n = 4 (Al24Sc16Ti4Zn4N48)", "r²SCAN+rVV10": 28.4, "r²SCAN": 25.4, "PBEsol": 36.9, "LDA": 44.6, "HSE06": 27.8}], "agreement": {"margin": 0.15, "all methods": {"on_each_member's_sign": {"agree": 4, "disagree": 0}, "on_each_pair's_order": {"agree": 6, "disagree": 0}}, "r²SCAN against r²SCAN+rVV10": {"on_each_member's_sign": {"agree": 4, "disagree": 0}, "on_each_pair's_order": {"agree": 6, "disagree": 0}, "mean_difference": -2.18, "mean_absolute_difference_as_percent_of_the_mean_size": 9.1, "mean_absolute_difference_in_changes_between_members_as_percent_of_their_mean_size": 18.1}, "PBEsol against r²SCAN+rVV10": {"on_each_member's_sign": {"agree": 4, "disagree": 0}, "on_each_pair's_order": {"agree": 6, "disagree": 0}, "mean_difference": 4.72, "mean_absolute_difference_as_percent_of_the_mean_size": 19.9, "mean_absolute_difference_in_changes_between_members_as_percent_of_their_mean_size": 75.3}, "LDA against r²SCAN+rVV10": {"on_each_member's_sign": {"agree": 4, "disagree": 0}, "on_each_pair's_order": {"agree": 6, "disagree": 0}, "mean_difference": 8.68, "mean_absolute_difference_as_percent_of_the_mean_size": 36.5, "mean_absolute_difference_in_changes_between_members_as_percent_of_their_mean_size": 147.6}, "HSE06 against r²SCAN+rVV10": {"on_each_member's_sign": {"agree": 4, "disagree": 0}, "on_each_pair's_order": {"agree": 6, "disagree": 0}, "mean_difference": 0.05, "mean_absolute_difference_as_percent_of_the_mean_size": 1.5, "mean_absolute_difference_in_changes_between_members_as_percent_of_their_mean_size": 14.1}}}, {"quantity": "the wurtzite phase's C33, in GPa", "methods_and_checks": ["DFT, for one domain at 0 K, from structures that the learned potential PET-MAD proposed. Each functional has its own relaxations. Against measurements, the stiffness of stress-free cells in r²SCAN+rVV10 had errors of −16 to +14% (19 values) in AlN and its alloys."], "members": [{"member": "n = 0 (Al32Sc16N48)", "r²SCAN+rVV10": 209.0, "r²SCAN": 213.0, "PBEsol": 185.0, "LDA": 187.0, "HSE06": 208.0}, {"member": "n = 1 (Al30Sc16TiZnN48)", "r²SCAN+rVV10": 200.0, "r²SCAN": 204.0, "PBEsol": 176.0, "LDA": 177.0, "HSE06": 199.0}, {"member": "n = 2 (Al28Sc16Ti2Zn2N48)", "r²SCAN+rVV10": 193.0, "r²SCAN": 199.0, "PBEsol": 168.0, "LDA": 167.0, "HSE06": 193.0}, {"member": "n = 4 (Al24Sc16Ti4Zn4N48)", "r²SCAN+rVV10": 167.0, "r²SCAN": 174.0, "PBEsol": 134.0, "LDA": 123.0, "HSE06": 168.0}], "agreement": {"margin": 1.5, "all methods": {"on_each_member's_sign": {"agree": 4, "disagree": 0}, "on_each_pair's_order": {"agree": 6, "disagree": 0}}, "r²SCAN against r²SCAN+rVV10": {"on_each_member's_sign": {"agree": 4, "disagree": 0}, "on_each_pair's_order": {"agree": 6, "disagree": 0}, "mean_difference": 5.25, "mean_absolute_difference_as_percent_of_the_mean_size": 2.7, "mean_absolute_difference_in_changes_between_members_as_percent_of_their_mean_size": 8.3}, "PBEsol against r²SCAN+rVV10": {"on_each_member's_sign": {"agree": 4, "disagree": 0}, "on_each_pair's_order": {"agree": 6, "disagree": 0}, "mean_difference": -26.5, "mean_absolute_difference_as_percent_of_the_mean_size": 13.8, "mean_absolute_difference_in_changes_between_members_as_percent_of_their_mean_size": 21.1}, "LDA against r²SCAN+rVV10": {"on_each_member's_sign": {"agree": 4, "disagree": 0}, "on_each_pair's_order": {"agree": 6, "disagree": 0}, "mean_difference": -28.8, "mean_absolute_difference_as_percent_of_the_mean_size": 15.0, "mean_absolute_difference_in_changes_between_members_as_percent_of_their_mean_size": 51.9}, "HSE06 against r²SCAN+rVV10": {"on_each_member's_sign": {"agree": 4, "disagree": 0}, "on_each_pair's_order": {"agree": 6, "disagree": 0}, "mean_difference": -0.25, "mean_absolute_difference_as_percent_of_the_mean_size": 0.4, "mean_absolute_difference_in_changes_between_members_as_percent_of_their_mean_size": 5.3}}}]}